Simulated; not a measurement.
{"material": "amorphous SiO₂/largely crystalline HfO₂ with an oxide layer of 50% Ga and 50% Nb", "family": "dipole layers between amorphous silica and largely crystalline hafnia", "design": {"dopant": "Ga", "codopant": "Nb", "share": 50}, "added_cations_1e14_per_cm2": {"Ga": 3.63, "Nb": 3.63}, "method": "Learned potentials made this structure. NEP89 quenched the two films, and PET-MAD relaxed them, and then, with every mass set to 25 u, melted the middle of the stack at 5000 K, held it at 3200 K for 4.5 ps, cooled it to 1400 K in 9 ps and then to 100 K, and relaxed it. r²SCAN at 500 eV (PAW, Γ point, dipole correction) then relaxed it for up to 12 steps, towards 0.12 eV/Å. Atoms tagged 0 stayed where the potentials put them, and those tagged 2 moved as one body. The undoped stacks' and crystalline oxides' values were calculated beforehand in the DFT code, with the same PAW files. A threshold shift is the vacuum step of a blank, which is the same stack with a layer of HfO₂, less this stack's.", "check_against_measurements": "This method missed its check: for six elements, differences between mean shifts were 0.32 V off, where 0.25 was allowed and predicting no change gives 0.44. That supports a large change's direction, and not its size. The other quantities are unchecked. No measured shift was compared for Ga. No measured shift was compared for Nb.", "limits": "There is no silicon channel, gate metal or fixed charge, and the layer was put at the interface by hand. The potentials have no explicit long-range electrostatics. PET-MAD's energies favour large dipoles more than r²SCAN's do, so it probably exaggerates differences between layers. The slab's free faces can set its gap. The melt's height is fixed by an assumed volume for each oxide, which the added thickness mostly repeats.", "note": "This is one small glass. Its step scatters from glass to glass by 0.6 to 1.2 V, depending on the layer, so only the mean of many is a prediction. A state's shares are as the DFT code divides it among the atoms, and another division would give other shares.", "zero_of_the_shifts": "The blank only adds HfO₂ to HfO₂, which should shift nothing, yet its vacuum step lies 0.26 ± 0.05 V from that of the stack with no layer, for an unknown cause. So the zero of these shifts is unsure by about that much, and those from the blank were mostly more negative than the measured ones. This layer's mean shift is negative from the blank and positive from the stack with no layer, so the calculation doesn't show which way it moves a threshold.", "threshold_shift_of_all_cells_V": {"mean": -0.053, "standard_error": 0.07, "cells": 127, "mean_from_the_stack_with_no_layer": 0.209}, "r2SCAN": {"vacuum_step_hafnia_less_silica_eV": -1.79, "slab_gap_eV": 3.581, "highest_filled_state_shares": {"O": 0.95, "Si": 0.0, "Hf": 0.05, "Ga": 0.0, "Nb": 0.0}, "lowest_empty_state_shares": {"O": 0.31, "Si": 0.02, "Hf": 0.01, "Ga": 0.02, "Nb": 0.64}, "threshold_shift_V": 0.376, "largest_force_left_eV_per_angstrom": 0.103, "dopants": {"Ga": {"effective_coordination_number": 4.13, "oxygen_bond_angstrom": 1.859, "share_of_its_oxygens_on_Si": 0.38, "share_of_its_oxygens_on_Hf": 0.56}, "Nb": {"effective_coordination_number": 4.36, "oxygen_bond_angstrom": 1.889, "share_of_its_oxygens_on_Si": 0.35, "share_of_its_oxygens_on_Hf": 0.41}}, "Si_O_Si_bridges": 39, "oxygens_on_one_Si": 18, "O_O_bonds": 0}, "structure_from_the_learned_potentials": {"cell_angstrom": [10.5, 10.5, 29.0], "elements": "O O O O O Si Si O Si Si Si O Si Si O O O Si O Si Si O O Si Si Si O O O O O Si O O O O O O O O Si O O O Si O O O O O O O O Si O O O Si Si O Si Si Si O Si O Si O O O O O Hf O O O Hf O Hf O O O O O O O Hf O O O Hf Hf O O O O Hf O O O O O O Hf Hf O Hf O Hf O O Hf O O Hf Hf O O Hf O Hf O Hf O Hf O Hf O O Hf O Hf O O Hf O O O O O O O Hf Hf O Ga O O O Nb O Ga O Nb O O Ga Ga O O Nb O O O Nb O O O", "tags": "101011000000111100101101001100010011001110100001010111001011010010110110211222221212112212212221212111111112222111222112211211122212121221211211111111111111111111111111", "positions_angstrom": [[9.205, 9.844, 12.773], [6.463, 9.793, 5.204], [8.533, 0.82, 14.805], [7.145, 3.904, 5.585], [1.912, 4.629, 17.528], [9.268, 0.823, 8.936], [5.062, 9.721, 6.042], [4.737, 3.018, 6.128], [2.286, 0.317, 6.122], [1.471, 7.931, 7.391], [6.609, 5.971, 8.477], [3.157, 4.156, 7.858], [9.526, 1.95, 15.332], [7.932, 10.404, 13.607], [1.276, 8.278, 8.982], [9.856, 3.033, 14.207], [5.326, 6.929, 8.103], [5.747, 4.28, 6.32], [5.63, 3.256, 13.262], [3.699, 2.698, 7.318], [0.29, 8.816, 10.133], [4.813, 1.718, 11.268], [3.79, 0.089, 5.486], [0.987, 10.461, 15.63], [8.681, 3.822, 6.153], [6.807, 9.943, 8.472], [9.768, 9.959, 9.632], [6.528, 7.062, 16.827], [4.597, 8.189, 5.932], [6.177, 4.528, 7.871], [0.676, 4.201, 8.497], [4.25, 2.732, 10.088], [8.748, 3.639, 7.773], [8.982, 10.395, 5.265], [6.916, 0.822, 12.72], [6.976, 6.216, 10.024], [1.889, 9.407, 6.833], [8.011, 6.479, 7.757], [9.72, 2.194, 9.687], [7.626, 0.774, 8.922], [2.167, 4.284, 9.143], [4.516, 2.015, 8.537], [7.614, 7.605, 11.835], [9.978, 0.842, 7.481], [9.97, 1.032, 5.865], [5.452, 10.163, 7.581], [8.366, 7.775, 5.442], [2.391, 5.678, 9.885], [2.732, 6.909, 7.139], [4.922, 7.32, 11.111], [0.962, 0.732, 5.258], [0.982, 9.479, 11.458], [2.596, 2.977, 10.072], [0.293, 9.494, 12.934], [9.45, 2.54, 5.506], [2.49, 1.681, 6.995], [4.672, 0.936, 13.941], [7.912, 9.303, 5.783], [6.424, 7.662, 10.726], [6.566, 8.965, 9.758], [9.066, 6.73, 6.497], [5.501, 1.716, 12.768], [4.341, 6.862, 6.793], [4.889, 5.607, 5.888], [4.889, 2.222, 18.753], [9.337, 5.275, 5.815], [9.731, 3.699, 9.058], [10.313, 5.751, 12.845], [0.046, 7.358, 6.827], [4.809, 4.238, 10.461], [9.224, 4.736, 10.224], [7.828, 9.237, 7.417], [9.497, 9.387, 22.256], [1.52, 7.797, 17.792], [6.399, 1.958, 19.284], [0.11, 0.637, 21.976], [6.829, 7.637, 23.347], [5.677, 2.387, 23.786], [4.238, 2.385, 22.266], [2.869, 9.378, 23.729], [4.343, 3.771, 18.364], [0.425, 5.887, 23.792], [9.104, 0.495, 18.245], [5.678, 5.89, 23.786], [4.016, 0.962, 18.12], [9.059, 2.414, 20.024], [6.83, 4.138, 23.352], [2.868, 5.882, 23.74], [3.905, 9.389, 20.135], [0.111, 4.135, 21.979], [9.494, 2.387, 22.259], [2.763, 7.64, 19.626], [2.832, 0.635, 21.781], [5.358, 4.135, 21.97], [2.869, 2.378, 23.745], [1.865, 4.686, 14.564], [9.496, 5.887, 22.255], [3.961, 2.265, 20.182], [0.426, 2.384, 23.796], [1.153, 0.59, 18.318], [4.568, 5.114, 16.194], [1.397, 2.661, 19.592], [10.22, 5.814, 15.94], [10.318, 2.177, 18.358], [9.335, 4.876, 14.447], [9.795, 4.25, 18.368], [0.013, 9.35, 18.393], [5.359, 7.633, 21.961], [4.24, 5.883, 22.266], [2.835, 7.623, 21.78], [8.116, 2.391, 23.724], [0.183, 6.037, 17.907], [6.801, 9.294, 19.341], [4.056, 5.848, 20.02], [1.578, 7.632, 23.365], [1.576, 4.132, 23.372], [8.085, 4.137, 21.767], [0.6, 8.042, 13.559], [5.311, 5.761, 18.17], [8.085, 0.641, 21.767], [6.826, 0.638, 23.349], [9.232, 5.943, 20.177], [2.655, 0.47, 19.692], [8.116, 9.388, 23.717], [2.614, 4.229, 19.639], [1.478, 5.926, 19.649], [7.738, 0.47, 19.693], [2.833, 4.125, 21.788], [0.426, 9.385, 23.793], [4.242, 9.383, 22.258], [5.794, 1.97, 16.645], [1.578, 0.633, 23.368], [1.444, 9.224, 19.881], [0.113, 7.638, 21.971], [8.164, 4.358, 19.615], [5.678, 9.387, 23.779], [8.117, 5.891, 23.719], [9.35, 7.587, 18.194], [8.087, 7.635, 21.764], [9.258, 9.367, 20.175], [6.722, 6.105, 19.602], [5.356, 0.637, 21.964], [4.334, 0.804, 15.872], [7.95, 7.704, 19.679], [8.844, 2.614, 16.652], [3.897, 5.819, 10.888], [2.696, 7.212, 15.14], [3.136, 2.417, 15.837], [5.687, 6.531, 14.078], [2.967, 4.228, 16.02], [2.902, 6.217, 12.472], [3.006, 8.268, 16.591], [2.526, 10.121, 16.09], [1.706, 6.483, 13.758], [7.206, 9.153, 14.405], [4.006, 7.393, 17.957], [7.079, 3.232, 16.555], [6.327, 4.82, 13.752], [7.921, 5.184, 12.85], [0.438, 1.492, 16.034], [8.926, 6.152, 11.456], [4.733, 9.085, 15.846], [7.439, 4.421, 15.197], [0.01, 9.434, 16.332], [6.076, 7.891, 15.275], [9.984, 7.477, 10.634], [6.932, 4.345, 17.98], [0.933, 0.047, 13.996]]}, "structure_after_r2SCAN": {"cell_angstrom": [10.5, 10.5, 29.0], "elements": "O O O O O Si Si O Si Si Si O Si Si O O O Si O Si Si O O Si Si Si O O O O O Si O O O O O O O O Si O O O Si O O O O O O O O Si O O O Si Si O Si Si Si O Si O Si O O O O O Hf O O O Hf O Hf O O O O O O O Hf O O O Hf Hf O O O O Hf O O O O O O Hf Hf O Hf O Hf O O Hf O O Hf Hf O O Hf O Hf O Hf O Hf O Hf O O Hf O Hf O O Hf O O O O O O O Hf Hf O Ga O O O Nb O Ga O Nb O O Ga Ga O O Nb O O O Nb O O O", "tags": "101011000000111100101101001100010011001110100001010111001011010010110110211222221212112212212221212111111112222111222112211211122212121221211211111111111111111111111111", "positions_angstrom": [[9.084, 9.685, 12.682], [6.463, 9.793, 5.204], [8.316, 0.626, 14.694], [7.145, 3.904, 5.585], [1.627, 4.414, 17.357], [9.26, 0.821, 8.93], [5.062, 9.721, 6.042], [4.737, 3.018, 6.128], [2.286, 0.317, 6.122], [1.471, 7.931, 7.391], [6.609, 5.971, 8.477], [3.157, 4.156, 7.858], [9.277, 1.79, 15.186], [7.776, 10.172, 13.503], [1.254, 8.256, 8.976], [9.61, 2.86, 14.052], [5.326, 6.929, 8.103], [5.747, 4.28, 6.32], [5.577, 3.01, 13.261], [3.699, 2.698, 7.318], [0.226, 8.772, 10.092], [4.719, 1.616, 11.196], [3.79, 0.089, 5.486], [0.757, 10.324, 15.531], [8.681, 3.822, 6.153], [6.807, 9.943, 8.472], [9.733, 9.939, 9.602], [6.254, 6.867, 16.69], [4.597, 8.189, 5.932], [6.177, 4.528, 7.871], [0.676, 4.201, 8.497], [4.217, 2.705, 10.08], [8.748, 3.639, 7.773], [8.982, 10.395, 5.265], [6.748, 0.556, 12.604], [6.947, 6.219, 10.026], [1.889, 9.407, 6.833], [8.011, 6.479, 7.757], [9.731, 2.184, 9.686], [7.618, 0.782, 8.914], [2.16, 4.284, 9.128], [4.516, 2.015, 8.537], [7.511, 7.585, 11.85], [9.978, 0.842, 7.481], [9.97, 1.032, 5.865], [5.452, 10.163, 7.581], [8.366, 7.775, 5.442], [2.386, 5.686, 9.841], [2.732, 6.909, 7.139], [4.849, 7.324, 11.054], [0.962, 0.732, 5.258], [0.925, 9.403, 11.419], [2.573, 2.978, 10.054], [0.177, 9.376, 12.858], [9.45, 2.54, 5.506], [2.49, 1.681, 6.995], [4.489, 0.721, 13.806], [7.912, 9.303, 5.783], [6.359, 7.67, 10.714], [6.55, 8.964, 9.752], [9.066, 6.73, 6.497], [5.38, 1.507, 12.69], [4.341, 6.862, 6.793], [4.889, 5.607, 5.888], [4.592, 2.025, 18.562], [9.337, 5.275, 5.815], [9.733, 3.684, 9.046], [10.153, 5.646, 12.762], [0.046, 7.358, 6.827], [4.786, 4.2, 10.513], [9.177, 4.72, 10.176], [7.828, 9.237, 7.417], [9.146, 9.186, 22.063], [1.228, 7.598, 17.621], [6.089, 1.77, 19.127], [-0.241, 0.436, 21.783], [6.477, 7.436, 23.154], [5.326, 2.186, 23.593], [3.886, 2.184, 22.074], [2.518, 9.178, 23.536], [4.022, 3.553, 18.161], [0.074, 5.687, 23.599], [8.801, 0.306, 18.052], [5.326, 5.69, 23.593], [3.735, 0.756, 17.942], [8.74, 2.211, 19.841], [6.478, 3.937, 23.159], [2.517, 5.681, 23.547], [3.583, 9.188, 19.941], [-0.241, 3.935, 21.786], [9.143, 2.187, 22.066], [2.444, 7.436, 19.441], [2.481, 0.435, 21.588], [5.006, 3.934, 21.777], [2.518, 2.177, 23.552], [1.641, 4.489, 14.406], [9.145, 5.687, 22.062], [3.647, 2.067, 19.987], [0.074, 2.184, 23.603], [0.848, 0.395, 18.148], [4.33, 4.875, 16.013], [1.085, 2.459, 19.43], [10.008, 5.652, 15.784], [10.013, 1.986, 18.179], [9.13, 4.715, 14.3], [9.493, 4.061, 18.198], [-0.3, 9.157, 18.209], [5.008, 7.433, 21.768], [3.889, 5.682, 22.073], [2.484, 7.422, 21.587], [7.765, 2.19, 23.531], [-0.114, 5.845, 17.759], [6.495, 9.109, 19.106], [3.737, 5.632, 19.837], [1.226, 7.432, 23.172], [1.224, 3.931, 23.179], [7.734, 3.936, 21.574], [0.483, 7.925, 13.478], [5.018, 5.563, 17.991], [7.734, 0.44, 21.574], [6.475, 0.437, 23.156], [8.908, 5.756, 19.983], [2.349, 0.273, 19.501], [7.765, 9.187, 23.524], [2.301, 4.021, 19.442], [1.17, 5.723, 19.476], [7.43, 0.273, 19.493], [2.482, 3.924, 21.595], [0.075, 9.184, 23.6], [3.891, 9.183, 22.065], [5.531, 1.788, 16.494], [1.226, 0.432, 23.174], [1.124, 9.022, 19.697], [-0.238, 7.437, 21.778], [7.855, 4.16, 19.428], [5.326, 9.186, 23.586], [7.766, 5.69, 23.526], [9.048, 7.396, 18.005], [7.736, 7.434, 21.571], [8.924, 9.171, 19.981], [6.409, 5.913, 19.425], [5.004, 0.436, 21.772], [4.104, 0.595, 15.718], [7.624, 7.515, 19.474], [8.561, 2.451, 16.486], [3.86, 5.798, 10.877], [2.505, 6.964, 15.068], [2.881, 2.197, 15.64], [5.473, 6.359, 13.923], [2.715, 4.004, 15.864], [2.801, 6.109, 12.423], [2.748, 8.098, 16.452], [2.28, 9.932, 15.998], [1.532, 6.319, 13.644], [7.063, 8.926, 14.313], [3.723, 7.198, 17.795], [6.799, 3.074, 16.352], [6.153, 4.666, 13.597], [7.745, 5.082, 12.712], [0.18, 1.352, 15.93], [8.798, 6.127, 11.388], [4.501, 8.906, 15.679], [7.244, 4.328, 15.076], [-0.254, 9.282, 16.156], [5.851, 7.706, 15.13], [9.869, 7.458, 10.578], [6.619, 4.135, 17.815], [0.776, -0.04, 13.906]]}, "run_times": ["melt and quench of 2 cells with the learned potential PET-MAD, 64 runs (168 atoms): 3,096 to 5,842 s each on 4 vCPUs (AMD EPYC, Intel Xeon).", "r²SCAN relaxation, 127 runs (168 atoms): 116 to 860 s each on 16 vCPUs (AMD EPYC, Intel Xeon).", "HSE06 single point, 4 runs (168 atoms): 423 to 811 s each on 16 vCPUs (AMD EPYC, Intel Xeon)."]}